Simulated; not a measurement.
{"formula": "PdB2S4O16", "space_group": "P-1", "property": "band gap under pressure", "method": {"name": "r²SCAN+rVV10, from cells of slightly less and more volume with the shape and atoms relaxed, at 0 K", "program": "dft", "known_error": "In our tests of r²SCAN on nine mostly stiff crystals without moments, the gap's dE/d ln V was on average 1.0 eV from the measured one and its dE/dP 7 meV per GPa, though a soft crystal's error per GPa can be many times that."}, "notes": ["Its molecules, chains or layers are only weakly bound to one another, so the modulus, and any slope per GPa, is rough.", "The remaining notes are on the crystal's structure and ground state.", "In our tests on compounds of Rh, Ir, Pd, Pt or Au with oxygen or a halogen, the gap in r²SCAN+rVV10 was typically 30 to 50% narrower than HSE06's, which may itself be too wide."], "caution": "Some of these results are doubtful; see the notes after them.", "values": {"gap_slope_with_pressure_meV_per_GPa": -3.3, "gap_slope_with_log_volume_eV": 0.08, "least_direct_gap_slope_with_log_volume_eV": 0.11, "hydrostatic_bulk_modulus_GPa": 22.5}, "structure": {"cell": {"a": 5.294, "b": 7.163, "c": 7.909, "alpha": 73.63, "beta": 78.81, "gamma": 92.91}, "sites": [["Pd", "1a", 0, 0, 0], ["B", "2i", 0.1022, 0.2787, 0.4781], ["S", "2i", 0.0754, 0.4266, 0.7605], ["S", "2i", 0.2669, 1.0117, 0.3128], ["O", "2i", 0.0639, 0.0832, 0.2145], ["O", "2i", 0.1158, 0.4369, 0.3119], ["O", "2i", 0.1074, 0.7366, 0.109], ["O", "2i", 0.168, 0.8069, 0.4468], ["O", "2i", 0.2147, 0.3568, 0.6038], ["O", "2i", 0.2818, 0.1398, 0.4364], ["O", "2i", 0.2648, 0.5151, 0.8257], ["O", "2i", 0.5152, 1.0035, 0.2128]], "relaxed_in": "r²SCAN+rVV10", "starting_structure": "a guess, made by putting other elements into another crystal's structure, and relaxing or resizing it with learned potentials"}, "ground_state": {"method": "r²SCAN+rVV10", "program": "dft", "energy_above_hull_meV_per_atom": 6, "band_gap_eV": 1.81, "magnetic_order": "none"}, "notes_on_the_results": {"notes": ["With 2% less and more volume (steps of 0.02 in ln V), and the shape and atoms relaxed, the pressure changes by +0.50 and −0.40 GPa, which is a bulk modulus of 22.5 GPa. Each 1% of volume changes a by 0.67%, b by 0.24% and c by 0.15%, and the angles too.", "The r²SCAN+rVV10 gap changes by 0 meV when squeezed and by +3 meV when stretched, so dE/d ln V is 0.08 eV and dE/dP is −3.3 meV per GPa. The two sides differ, so that slope is rough.", "The least direct gap changes by 0 meV when squeezed and by +4 meV when stretched, so its dE/d ln V is 0.11 eV and its dE/dP is −4.8 meV per GPa. The two sides differ, so that slope is rough.", "A slope of under 1 eV in the volume is within the method's error, so even its sign is unsure."]}, "run_times": {"this_property": ["r²SCAN+rVV10 relaxation in a fixed cell, 11 runs (23 atoms, 144 k-points): from 22 s (1 step) to 75 s (7 steps) on 16 vCPUs (AMD EPYC), summing to 8.1 min.", "r²SCAN+rVV10 single point with band energies, 3 runs (23 atoms, 45 k-points, bands at 68 k-points): 13 to 15 s each on 16 vCPUs (AMD EPYC), summing to 41 s.", "Together these used 2.3 vCPU-hours."]}}